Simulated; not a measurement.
{"formula": "Pd2AuO4", "space_group": "I4_1/a", "property": "relaxed structure and formation energy", "method": {"name": "r²SCAN", "program": "our DFT code", "known_error": "On oxides and halides in our tests, it missed measured formation enthalpies by 0.07 eV per atom and volumes by 1% on average. Its competing phases and elements may have used any of our builds. Put on one zero, their energies agreed within 0.13 meV per atom in nine of ten, but about one magnetic run in fifty ended in another state."}, "notes": ["A learned potential took the relaxation's first steps, and DFT finished it. No distortion of lower symmetry was looked for, except any that an order of spins or orbitals brings, so the crystal may be unstable against one.", "The values with spin–orbit coupling rest on a further run, with no atom moved. All the others leave it out. In our tests on six compounds, our DFT code and VASP differed by 0.01 eV per atom on average in the coupling's effect on the formation energy.", "The hull is built from a list of measured and predicted phases of these elements, in the same method. Most of those were relaxed by a learned potential and then loosely by DFT, which in a few left the potential's cell as it was.", "In our tests the cohesive energies of 22 transition metals missed by 0.4 eV per atom on average, and a compound carries its elements' errors in proportion.", "The states at the Fermi level are averaged over about 0.1 eV.", "The formation energy is relative to fcc Pd (ferromagnetic in r²SCAN, unlike the real metal; the moments lower that metal by about 10 meV per Pd atom), fcc Au and O₂ molecules.", "Our list of phases has no other structure of this formula, so none was compared."], "values": {"formation_energy_eV_per_atom": -0.432, "energy_above_hull_meV_per_atom": 0, "cohesive_energy_eV_per_atom": 3.72, "band_gap_eV": 0.0, "states_at_fermi_level_per_eV_per_atom": 0.18, "unenhanced_sommerfeld_coefficient_mJ_per_K2_per_mol_of_atoms": 0.42, "density_g_per_cm3": 9.3, "volume_Å3_per_atom": 12.09, "magnetic_order": "none", "formation_energy_with_spin_orbit_eV_per_atom": -0.447, "band_gap_with_spin_orbit_eV": 0.0, "states_at_fermi_level_with_spin_orbit_per_eV_per_atom": 0.18, "dimensions_of_bonding": 3, "is_polar": false, "nearest_neighbours_Å": {"Pd–O": 1.98, "Au–O": 2.0}, "neighbours": {"Pd": "4 O (2 at 1.98 and 2 at 2.00 Å) and 2 Pd at 2.76 Å [PdO₄ square]", "Au": "4 O at 2.00 Å [AuO₄ square]", "O": "2 Pd at 1.98 and 2.00 Å and 1 Au at 2.00 Å"}, "shortest_distances_of_other_pairs_Å": {"Pd–Au": 3.38, "Au–Au": 3.92}, "lowest_mixture_of_other_formulas": [{"formula": "PdAu2O4", "space_group": "P4/ncc", "share_of_atoms": 0.5, "formation_energy_eV_per_atom": -0.302, "structure_is_by_analogy": true}, {"formula": "Pd2O3", "space_group": "Cmmm", "share_of_atoms": 0.357, "formation_energy_eV_per_atom": -0.51, "structure_is_from": "OQMD"}, {"formula": "PdO", "space_group": "P4_2/mmc", "share_of_atoms": 0.143, "formation_energy_eV_per_atom": -0.586, "structure_is_from": "the Materials Project"}], "energy_above_that_mixture_meV_per_atom": -16}, "structure": {"origin_choice": 2, "cell": {"a": 5.517, "c": 11.119}, "sites": [["Pd", "8c", 0, 0, 0], ["Au", "4b", 0, 0.25, 0.625], ["O", "16f", 0.2062, 0.0408, 0.8555]], "relaxed_in": "r²SCAN", "before_relaxation": {"source": "a guess, made by putting other elements into another crystal's structure, and relaxing or resizing it with learned potentials", "space_group": "I4_1/a", "origin_choice": 2, "cell": {"a": 5.546, "c": 11.091}, "sites": [["Pd", "8c", 0, 0, 0], ["Au", "4b", 0, 0.25, 0.625], ["O", "16f", 0.2083, 0.0387, 0.8563]]}}, "notes_on_the_results": {"notes": ["Through its 4 O, Pd shares corners with 4 Pd (Pd–O–Pd 117°) and 4 Au. Through its 4 O, Au shares corners with 8 Pd.", "The relaxed crystal is itself among the listed phases, one built by analogy with a form of PbPd₂O₄.", "No lower state came from starting with parallel or opposed spins.", "Its electrons could fill whole bands, but these overlap the next by at least 1.00 eV."]}, "run_times": {"relaxation_and_ground_state": ["The learned potential PET-MAD, first guess at the structure, which DFT may not use (14 atoms): 10 s on 4 vCPUs (AMD EPYC).", "Our DFT code, r²SCAN single point, 5 runs (14 atoms): from 8 s (128 k-points, light settings) to 16 s (4×4×4 k-mesh, spin-polarised) on 4 vCPUs (AMD EPYC), summing to 66 s.", "Our DFT code, r²SCAN single point, 5 runs: from 9 s (14 atoms, 600 k-points) to 25 s (28 atoms, 64 k-points, spin-polarised, light settings) on 16 vCPUs (AMD EPYC), summing to 87 s.", "Our DFT code, r²SCAN relaxation (14 atoms, 245 k-points, 6 steps): 11 s on 16 vCPUs (AMD EPYC).", "Our DFT code, r²SCAN single point with band energies (14 atoms, 245 k-points, bands at 168 k-points): 12 s on 16 vCPUs (AMD EPYC).", "Our DFT code, r²SCAN single point with density of states (14 atoms, 128 k-points, 1,024-point k-mesh for the density of states): 10 s on 16 vCPUs (AMD EPYC).", "Our DFT code, r²SCAN+SOC single point with density of states (14 atoms, 128 k-points, 1,024-point k-mesh for the density of states): 32 s on 16 vCPUs (AMD EPYC).", "Together these used 46 vCPU-minutes."]}}